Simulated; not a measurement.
{"formula": "V3Ru4Ga", "space_group": "Pmmm", "property": "magnetic ordering temperature, exchange couplings and magnons", "method": {"name": "r²SCAN linear response, with a classical Monte Carlo", "program": "The DFT code and UppASD 6.0.2"}, "notes": ["The spins are turned slightly, with all the electrons free to relax, and the energy is mapped on E = −Σ J e·e over pairs of unit vectors, so a positive J favours parallel spins.", "The Curie–Weiss temperature is much rougher than an ordering temperature, and can have the wrong sign where couplings compete.", "A coupling's neighbours are the number of such pairs that an atom of its first site has, on average.", "An element's sites are numbered as they come in the structure.", "The remaining notes are on the crystal's structure and ground state.", "r²SCAN can give a metal moments that are too large, or that the real one lacks, and can choose the wrong order."], "caution": "Some of these results are doubtful; see the notes after them.", "structure": {"cell": {"a": 3, "b": 4.212, "c": 8.469}, "sites": [["V", "1a", 0, 0, 0], ["V", "2r", 0, 0.5, 0.252], ["Ru", "1f", 0.5, 0.5, 0], ["Ru", "1h", 0.5, 0.5, 0.5], ["Ru", "2s", 0.5, 0, 0.2455], ["Ga", "1c", 0, 0, 0.5]], "relaxed_in": "r²SCAN", "starting_structure": "a calculated one from the Alexandria database"}, "values": {"curie_temperature_K": 168, "mean_field_temperature_K": 208, "curie_weiss_temperature_K": 194, "model_keeps_the_order": true, "magnon_bandwidth_meV": 437, "spin_wave_stiffness_meV_Å2": 1170, "exchange_stiffness_pJ_per_m": 6.0, "mean_spins_with_what_they_induce_μB": {"V1": 0.43, "V2": 0.47}, "chief_couplings": [{"pair": "V1–V2", "distance_Å": 3.0, "neighbours": 4, "J_meV": 5.9}, {"pair": "V1–V2", "distance_Å": 4.24, "neighbours": 8, "J_meV": -1.3}, {"pair": "V1–V1", "distance_Å": 3.0, "neighbours": 2, "J_meV": 6.2}, {"pair": "V1–V1", "distance_Å": 4.21, "neighbours": 2, "J_meV": -1.6}, {"pair": "V2–V2", "distance_Å": 3.0, "neighbours": 2, "J_meV": 11.6}, {"pair": "V2–V2", "distance_Å": 4.21, "neighbours": 1, "J_meV": 1.4}, {"pair": "V2–V2", "distance_Å": 4.21, "neighbours": 2, "J_meV": 0.5}, {"pair": "V2–V2", "distance_Å": 5.17, "neighbours": 2, "J_meV": 3.7}, {"pair": "V2–V2", "distance_Å": 5.17, "neighbours": 4, "J_meV": 2.8}]}, "ground_state": {"method": "r²SCAN", "program": "dft", "energy_above_hull_meV_per_atom": 42, "magnetic_order": "ferromagnetic"}, "notes_on_the_results": {"notes": ["In this calculation it is a metal. The moment on Ru2 (0.10 μB) counts as induced, and not as a spin. Induced moments are by Hirshfeld's partitioning.", "All of one atom's couplings add up to: V1 +31.5, V2 +58.1 meV. The model fades them out between 12 and 24 Å, and each sum is of the faded ones, though the chief couplings are given whole.", "In the model this order is stable against every small turn, so no spiral, canting or other order lies lower.", "Moments this small change their size as they turn, which the model leaves out, so the temperatures may be wrong by a factor of two or more. Couplings that oppose this order cancel 38% of those that favour it. The Monte Carlo's figure is sensitive to errors in that share.", "The magnons are from linear spin-wave theory without anisotropy. Their stiffness is the geometric mean of three principal values that run from 680 to 1600 meV Å². The higher magnons would be broadened by the electrons' spin flips. The model holds these small moments at a fixed size, so its magnons may be far off.", "The response is on a k-mesh of 768 points, with a smearing of 0.1 eV.", "A metal's distant couplings converge slowly. In our test on 142 metals of up to 16 atoms, by the force theorem, a k-mesh 1.5 times as fine, with the couplings faded out by 36 Å, changed the mean-field temperature by a median 1%. It changed those stiffnesses and magnon speeds that we would give as values by a median 3%, and one in ten by over 14%, and it reversed the order's stability against small turns in 9 of the metals."]}, "run_times": {"this_property": ["r²SCAN single point (8 atoms, 140 k-points, spin-polarised, light settings): 9 s on 4 vCPUs (AMD EPYC).", "r²SCAN single point with exchange couplings (8 atoms, 768 k-points, spin-polarised): 6.7 min on 8 vCPUs (Intel Xeon).", "UppASD, classical Heisenberg Monte Carlo temperature scan with the model's ground state and spin waves (3 spins and 2,366 couplings per cell, supercells of some thousands of spins): 5.1 min on 4 vCPUs (AMD EPYC).", "Together these used 74 vCPU-minutes."]}}